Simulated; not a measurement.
{"formula": "Gd2Ru2O7", "space_group": "Fd-3m", "property": "a calculation that gave no result", "of": {"calculation": "a search for hops corrected by DFT", "settings": {"ion": "O", "by": "interstitial", "directions": 1}}, "method": {"name": "a search for hops corrected by DFT, for the crystal as relaxed in r²SCAN", "program": "UPET 0.3.1, and the DFT code"}, "notes": ["Those differ slightly, which adds to the error of any difference between the runs, and can by itself fail a check.", "The remaining notes are on the crystal's structure and ground state.", "r²SCAN can choose the wrong magnetic order, or give one to a crystal that really has none."], "caution": "The crystal's structure or ground state is in some doubt; see the notes after the results.", "structure": {"origin_choice": 2, "cell": {"a": 10.233}, "sites": [["Gd", "16c", 0, 0, 0], ["Ru", "16d", 0.5, 0.5, 0.5], ["O", "8a", 0.125, 0.125, 0.125], ["O", "48f", 0.416, 0.125, 0.125]], "relaxed_in": "r²SCAN", "starting_structure": "a calculated one from the Materials Project"}, "ground_state": {"method": "r²SCAN", "program": "dft", "energy_above_hull_meV_per_atom": 0, "magnetic_order": "antiferromagnetic", "kind_of_order_is_decided_in_this_method": false}, "notes_on_the_results": {"notes": ["No barrier is given for interstitial O, since DFT didn't settle the saddle in 10 steps from the learned potential's structure. The search ran in the learned potential PET-OMat, in a supercell of 88 atoms that repeats every 10.2 Å, with the crystal's lattice held. The interstitial is made by adding O²⁻, against a uniform background charge. The crystal's gap is too narrow to tell whether the interstitial keeps that charge, or passes some of it to the bands. As the potential relaxes it in this supercell, without DFT, the interstitial can rest in several forms. Form A is at (0.07, 0.07, 0.68), with 3 Ru at 2.03 Å and 3 O at 2.11 Å. Form B, which is 0.07 eV higher, is at (0.04, 0.04, 0.29), with 1 Ru at 2.10 Å, 2 Gd at 2.28 Å and 4 O at 2.27 to 2.40 Å. Form C, which is 0.39 eV higher, is at (0.11, 0.32, 0.11), with 1 O at 1.44 Å. Form D, which is 0.67 eV higher, is at (0.05, 0.05, 0.20), with 1 O at 1.48 Å. Form E, which is 0.74 eV higher, is at (0.06, 0.13, 0.41), with 1 Ru at 1.95 Å and 1 O at 1.42 Å. In r²SCAN, form B is the lowest, and form A is 0.14 eV higher. Energies are counted from the interstitial's lowest form, and the potential's values, in the same supercell, are in brackets. Those values, all of the potential's other figures below and the lengths of the hops come from structures that the potential relaxed and DFT didn't. The potential's figures are counted from its own lowest form, which it puts 0.08 eV below the one that is lowest in r²SCAN. The interstitial's hop calculated in r²SCAN is one from form B to form A, in which 2 atoms move together, by 1.76 and 1.74 Å, with its saddle at 0.38 eV (0.38). DFT's steps broke off before they had settled the saddle at 0.38 eV, so that energy is only the last step's, and is no result. The potential's own energies, on structures that it relaxed and DFT didn't, give 0.38 eV in this supercell. Taken as they stand, DFT's give a path in all three directions at 0.38 eV. That figure comes from a run that broke down, so it is no result. The path also needs 1 other kind of hop, with a lower saddle, which only the potential calculated. In the supercell the potential has 0.38 eV for the saddle that limits its own easiest path, and on the same structures, with no atom moved, a second potential, MACE-MPA-0, has 0.44 eV.", "The remaining notes are on the crystal's structure and ground state.", "The magnetic order is undecided, since the states that were compared may fill their orbitals differently.", "In its magnetic order, a distortion shifts atoms by up to 0.02 Å, which is averaged out in the structure that is given.", "Without a U, the gap in r²SCAN of a compound with moments on an open d shell can be several times too narrow.", "The ground state leaves out spin–orbit coupling, which is strong on Ru, and can change or remove the moments, and with them the order and any gap."]}, "run_times": {"this_calculation": ["The learned potential PET-OMat, relaxations and nudged elastic bands for an interstitial's hops, then single points of the smaller cell in MACE-MPA-0 (89 atoms, at least 9 paths, minima and saddles relaxed again with 177 atoms): 57 min on 16 vCPUs (AMD EPYC).", "The learned potential PET-OMat, finite-difference Hessian to precondition DFT's steps, 3 runs (89 atoms): 91 to 99 s each on 4 vCPUs (AMD EPYC), summing to 4.8 min.", "r²SCAN single point, 20 runs (89 atoms, 4 k-points, spin-polarised, charged cell): 35 to 64 s each on 16 vCPUs (AMD EPYC), summing to 17 min.", "r²SCAN single point, 3 runs (89 atoms, 4 k-points, spin-polarised, charged cell): 4.1 to 4.5 min each on 16 vCPUs (AMD EPYC), summing to 13 min.", "Together these used 23 vCPU-hours."]}}